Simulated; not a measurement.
{"formula": "Sr2Rh4Sn3Sb", "space_group": "P-4m2", "property": "optical response and colour of a metal", "method": {"name": "r²SCAN", "program": "dft", "known_error": "In our tests on 21 metals, its reflectance near 633 nm missed the measured one by 4 percentage points in the median, but by 19 to 28 in copper, TiN and AuAl₂, and in an earlier test by 38 in VN."}, "notes": ["The spectrum is that of independent particles, without local fields or spin–orbit coupling. The free electrons' damping isn't calculated, but taken as 0.1 eV. The transitions between bands are smeared by 0.1 eV, and their lifetimes, which would smooth peaks and dips, are left out.", "A reflectance is a flat surface's at normal incidence, and the colour is that of its mirror reflection in daylight. They and ε are means over polarisations. The film is free-standing and has that mean ε, and the sunlight is AM1.5G. The sphere is far smaller than the wavelength, and a value for a range is a mean over photon energy.", "The lowest plasmon is taken as the first energy at which ε₁ rises through zero with an ε₂ under 2, or under 5 if that zero is sharp. The strongest peak of energy loss can lie far higher. Over 8 eV ε₁ often grazes zero, so the plasmon can be many eV wide, and another zero could have counted. Its energy hasn't been tested against measurement."], "structure": {"cell": {"a": 4.571, "c": 10.619}, "sites": [["Sr", "2g", 0, 0.5, 0.2461], ["Rh", "1a", 0, 0, 0], ["Rh", "1b", 0.5, 0.5, 0], ["Rh", "2g", 0, 0.5, 0.6256], ["Sn", "1c", 0.5, 0.5, 0.5], ["Sn", "2g", 0, 0.5, 0.8747], ["Sb", "1d", 0, 0, 0.5]], "relaxed_in": "r²SCAN", "starting_structure": "a calculated one from the Alexandria database"}, "values": {"unscreened_plasma_energy_of_free_electrons_eV": 3.52, "least_unscreened_plasma_energy_over_polarisations_eV": 2.19, "polarisation_of_plasmon_and_onset": "across c", "lowest_plasmon_eV": 12.91, "interband_onset_eV": null, "reflectance_percent": {"450 nm": 44, "550 nm": 52, "633 nm": 60, "650 nm": 61}, "permittivity_at_633_nm": {"ε1": -6.6, "ε2": 11}, "interband_ε2": {"0.5 eV": 67, "0.75 eV": 47, "1 eV": 37, "1.25 eV": 34, "1.5 eV": 22, "2 eV": 11, "3 eV": 7.3, "5 eV": 6.1}, "plasmonic_quality_−ε1/ε2_at_633_nm": 0.58, "colour_CIELAB": {"L*": 78, "a*": 3, "b*": 9, "C*": 10}, "sunlight_absorbed_by_an_opaque_piece_percent": 39, "daylight_through_a_10_nm_film_percent": 40, "width_of_hyperbolic_range_eV": 0.0, "absorption_of_a_small_sphere_in_water_um2_per_um3": {"400 to 700 nm": 28, "700 to 1350 nm": 5.3}, "mean_interband_ε2_from_800_to_2500_nm": 40}, "ground_state": {"method": "r²SCAN", "program": "dft", "energy_above_hull_meV_per_atom": 17, "magnetic_order": "none"}, "notes_on_the_results": {"notes": ["The free electrons' plasma energy is 3.52 eV (4.0 across c and 2.2 along c). The plasmon is given for light polarised across c, where the crystal conducts best. That polarisation's ε₁ first rises through zero at 3.77 eV, but with an ε₂ of 4.8 that is too damped to count as a plasmon. With such a loss a zero counts only if its width is under a fifth of its energy, and this one's width is 1.90 eV. The lowest zero that is sharp, or has little loss, is the plasmon at 12.91 eV.", "Up to 8 eV, the mean ε₂ of the transitions between bands has a local peak of 6.9 at 5.2 eV. For light polarised across c, the ε₂ of the transitions between bands is already over 1 at 0.3 eV, the lowest energy that is looked at, so no onset is given. A clear window, in which it stays under 1 just above the plasmon, is looked for only where the plasmon lies under 5 eV.", "At 633 nm, by axis, ε is −5.2 + 12i across c and −9.4 + 9.6i along c. Depending on the polarisation, it reflects 56% across c and 67% along c, a contrast of 11 points.", "Between 0.5 and 5 eV, a small sphere of it in water absorbs with its most prominent peak at 3.64 eV, where its cross-section for each volume is 52 μm² per μm³ and ε is −0.58 + 5.3i for the polarisation that absorbs most. The sphere's plasmon needs ε₁ near −3.5 and a small ε₂.", "From 4.95 eV to 5.94 eV, ε₁ is negative for one polarisation and positive for another, and that is the widest of several such stretches. But to count as hyperbolic it has to be larger in size than ε₂ in both, and no such range is 0.05 eV wide. Within that stretch it comes nearest at 5.16 eV, where ε is 3.3 + 6.9i across c and −0.58 + 6.4i along c."]}, "run_times": {"this_property": ["r²SCAN single point with independent-particle optics (10 atoms, 256 k-points, 128-point k-mesh for the optics, 169 bands, k·p interpolation between the k-points): 2.5 min on 4 vCPUs (AMD EPYC)."]}}